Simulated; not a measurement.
{"formula": "CsH", "space_group": "Fm-3m", "property": "relaxed structure and ground state", "method": {"name": "PBEsol", "program": "dft", "in_general": "The crystal is relaxed with density functional theory in a plane-wave PAW code, using PBEsol, a GGA functional, with spin. DFT starts from a learned potential's guess (PET-MAD or PET-OMat) where that lies near the starting structure, and from the starting structure too where the guess goes far. A few collinear magnetic orders are tried wherever a moment survives, and the relaxation keeps the starting symmetry unless such an order lowers it. All this is at 0 K, for perfectly ordered crystals, without zero-point energy, spin–orbit coupling, a Hubbard U or long-range dispersion forces."}, "values": {"volume_Å3_per_atom": 30.48, "density_g_per_cm3": 3.65, "formation_energy_eV_per_atom": -0.197, "band_gap_eV": 2.06, "least_direct_gap_eV": 2.06, "magnetic_order": "none"}, "structure": {"cell": {"a": 6.248}, "sites": [["Cs", "4a", 0, 0, 0], ["H", "4b", 0.5, 0.5, 0.5]], "relaxed_in": "PBEsol", "starting_structure": "a measured one from the Crystallography Open Database", "before_relaxation": {"space_group": "Fm-3m", "cell": {"a": 6.376}, "sites": [["Cs", "4a", 0, 0, 0], ["H", "4b", 0.5, 0.5, 0.5]]}}, "measured": ["Measured at an unlisted temperature: a = 6.376 Å (Wyckoff, Crystal Structures, volume 1, 1963; COD 9008622). The relaxed volume is 5.9% smaller."], "notes_on_the_results": {"notes": ["Relaxed CsH: space group Fm-3m, 2 atoms in the primitive cell, 30.48 Å³ per atom, 3.65 g/cm³", "Neighbours: Cs has 6 H at 3.12 Å [CsH₆ octahedron]. H has 6 Cs at 3.12 Å.", "Formation energy: −0.197 eV per atom, from bcc Cs (space group Im-3m) and H₂ molecules.", "Magnetism: no moments survive from a start with parallel spins.", "Band gap (PBEsol): 2.06 eV, direct, at L."]}, "run_times": {"this_calculation": ["PBEsol single point, 2 runs (2 atoms): 1 s (5×5×5 k-mesh, spin-polarised) and 2 s (9×9×9 k-mesh) on 4 vCPUs (AMD EPYC).", "PBEsol relaxation (2 atoms, 5×5×5 k-mesh, 4 steps): 3 s on 4 vCPUs (AMD EPYC).", "PBEsol single point with band energies, 2 runs (2 atoms, 5×5×5 k-mesh): 1 s (bands at 3 k-points) and 2 s (bands at 46 k-points) on 4 vCPUs (AMD EPYC).", "Together these used 36 vCPU-seconds."]}}